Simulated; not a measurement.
{"material": "amorphous In₃₂Zn₃₀Zr₂₃Hf₁₅ oxide", "nominal_atomic_percent": {"Hf": 5.91, "In": 12.6, "O": 60.63, "Zn": 11.81, "Zr": 9.06}, "how_its_cells_were_made": "The learned potential PET-MAD-S 1.6 cooled 6 melts of about 100 atoms (starting temperature 3700 to 4100 K) at 81 to 250 K/ps, with its pressure corrected to DFT's, to 45% of their starting temperature, and then to 300 K in a few ps. VASP, in r²SCAN+rVV10 without spin, then relaxed each glass's atoms and volume at 0 K. Springs kept the hot anions from pairing. So fast a quench leaves more disorder than a real glass has, and the composition may really crystallise or unmix.", "cells": 6, "density": {"method": "The volume that VASP's r²SCAN+rVV10 gave after the learned potential's quench.", "known_error": "It was 4% from the measured density (root mean square) in 45 oxide glasses and dense films.", "g_per_cm3": 6.72}, "thermal_conductivity": {"method": "Calculated by the harmonic theory of Allen and Feldman, in r²SCAN+rVV10 without spin, by our plane-wave PAW DFT code. That relaxed each cell's atoms again at its volume, to 0.003 eV/Å, and found its force constants by perturbation theory, at 500 eV and Γ. They were interpolated to 4×4×4 wavevectors, with the long-ranged forces of the Born charges. A mode's diffusivity sums its couplings to the others by the heat flux, and we gave that sum's delta function a Gaussian's standard deviation of 0.98 to 1 meV, which is four spacings of the lower half of the modes. The modes have Bose–Einstein statistics, and the structure is frozen at every temperature. Anharmonicity, the long free paths of sound waves, any electrons' heat and a film's interfaces are left out.", "known_error": "It usually reads low, and it failed its check on films. For about 55 bulk oxide glasses at room temperature, it gave a median 0.8 of the measured value, and 0.65 to 1.1 for eight in ten. About a quarter of those were measured as diffusivities, which we multiplied by our own heat capacities. For 19 oxide and nitride films the median was 0.8 too, but that range was 0.5 to 1.6, and it predicted the changes between one laboratory's films no better than assuming none. In–Zn and In–Ga–Zn oxides read 0.45 to 0.75, and no oxide of Hf or Zr could be checked. Other temperatures are nearly unchecked, and the cold values can be much lower still, as Si₃N₄'s was at 100 K.", "numerical_tests": "In tests on three to fourteen oxide cells each, other k-points, a higher cutoff or HSE06 moved the value at 300 K by under 2%. Twice the atoms moved Al₂O₃'s by 2%, and SiO₂'s by −1 ± 8%. VASP's force constants, with our own sum, agreed within 3% in two cells.", "at_300_k_w_per_m_k": 0.852, "its_standard_error_over_the_cells": 0.01, "by_cell_at_300_k_w_per_m_k": {"1": 0.862, "2": 0.849, "3": 0.904, "4": 0.79, "5": 0.859, "6": 0.847}, "thermal_diffusivity_at_300_k_mm2_per_s": 0.328, "by_temperature_w_per_m_k": {"100 K": 0.451, "150 K": 0.61, "200 K": 0.722, "250 K": 0.799, "300 K": 0.852, "400 K": 0.916, "500 K": 0.951, "600 K": 0.971}}, "minimum_thermal_conductivity": {"method": "Cahill and Pohl's formula, for comparison, with the speeds of sound from Voigt's averages of VASP's r²SCAN+rVV10 elastic constants. For those a learned potential proposed how the ions follow a strain.", "known_error": "For about 75 oxides and nitrides, the value at 300 K was a median 1.0 times the measured one, and 0.7 to 1.6 for eight in ten. Such cells' Young's moduli average about a fifth under the measured ones, so the speeds are probably a tenth low.", "longitudinal_and_transverse_speeds_km_per_s": [5.14, 2.55], "at_300_k_w_per_m_k": 0.94, "at_high_temperature_w_per_m_k": 1.1}, "thermodynamics": {"method": "Our harmonic sums over the same r²SCAN+rVV10 modes of our DFT code, at constant volume.", "known_error": "They weren't checked against measurements. They leave out anharmonicity, expansion, the glass transition and the configurational entropy.", "heat_capacity_j_per_g_k": {"100 K": 0.172, "150 K": 0.252, "200 K": 0.313, "250 K": 0.356, "300 K": 0.387, "400 K": 0.425, "500 K": 0.447, "600 K": 0.459}, "vibrational_entropy_at_300_k_j_per_k_and_mole_of_atoms": 21.8, "zero_point_energy_mev_per_atom": 61.9}, "vibrations": {"method": "Our sums over the same harmonic r²SCAN+rVV10 modes and Allen–Feldman diffusivities of our DFT code, with the cells pooled. A participation ratio is 1 where all atoms share a mode's energy equally.", "known_error": "They weren't checked against measurements. In four cells of various glasses, VASP's wavenumbers agreed within about 5 cm⁻¹ (root mean square). So small a cell describes the lowest band poorly, and overstates a localised mode's participation ratio.", "columns": ["per cent of the modes", "their mean diffusivity in mm²/s", "per cent of the conductivity at 300 K", "their mean participation ratio at Γ", "per cent of the infrared intensity at Γ, by the Born charges of every cell"], "by_wavenumber_per_cm": {"0 to 50": [1.8, 0.802, 5.7, 0.2, 0.2], "50 to 100": [9.2, 0.442, 15.6, 0.27, 1.2], "100 to 150": [11.7, 0.388, 17.0, 0.3, 2.1], "150 to 200": [9.6, 0.379, 13.3, 0.37, 3.9], "200 to 250": [8.9, 0.313, 9.8, 0.38, 6.9], "250 to 300": [7.7, 0.252, 6.5, 0.38, 10.9], "300 to 350": [7.0, 0.246, 5.5, 0.33, 14.4], "350 to 400": [7.1, 0.278, 5.9, 0.32, 17.1], "400 to 450": [7.3, 0.281, 5.7, 0.3, 13.9], "450 to 500": [6.7, 0.28, 4.8, 0.3, 9.4], "500 to 550": [6.1, 0.261, 3.8, 0.27, 6.7], "550 to 600": [5.5, 0.239, 2.8, 0.24, 5.2], "600 to 650": [4.5, 0.231, 2.0, 0.2, 3.5], "650 to 700": [3.1, 0.206, 1.1, 0.17, 2.2], "700 to 750": [2.3, 0.112, 0.4, 0.12, 1.1], "750 to 800": [1.2, 0.052, 0.1, 0.06, 1.0], "800 to 850": [0.2, 0.032, 0.0, 0.04, 0.3], "850 to 900": [0.1, 0.025, 0.0, 0.03, 0.1]}}, "dielectric_response": {"method": "Perturbation theory in r²SCAN+rVV10 by our DFT code, on a shifted 2×2×2 mesh, with the ions' part from the harmonic modes at Γ. One soft mode can dominate that part in a cell, so these are medians over every cell.", "known_error": "These weren't themselves checked against measurements. In 356 oxide cells both constants were a median 2% above those of a method in VASP, whose static constant erred by about 25% against measured oxides. That one was 1.6 to 1.8 times too high for five of nine films with much La or Zr, and only 0.4 to 0.6 of the four highest measured constants, those of Nb₂O₅, SrTa₂O₆, LaLuO₃ and a bismuth borate.", "electronic_dielectric_constant": 4.42, "static_dielectric_constant": 19.1, "mean_born_charges_e": {"Hf": 5.0, "In": 3.35, "O": -2.36, "Zn": 2.2, "Zr": 5.01}}, "notes_on_the_results": {"remarks": ["1 of the 6 melts showed Bragg peaks at first, and ended amorphous only when cooled again, faster."]}, "run_times": ["r²SCAN+rVV10 relaxation, perturbation theory with a field and Allen–Feldman sums in our DFT code, 6 runs (97 to 104 atoms): 595 to 775 s each on 16 vCPUs (AMD EPYC)."]}